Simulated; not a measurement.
{"material": "amorphous SiO₂/largely crystalline HfO₂ with an oxide layer of 50% Nb and 50% Sc, at 10.9×10¹⁴ cations/cm²", "family": "thinner and thicker dipole layers between amorphous silica and largely crystalline hafnia", "design": {"dopant": "Nb", "codopant": "Sc", "share": 50, "cations": 12}, "added_cations_1e14_per_cm2": {"Nb": 5.44, "Sc": 5.44}, "method": "Learned potentials made this structure. NEP89 quenched the two films, and PET-MAD relaxed them, and then, with every mass set to 25 u, melted the middle of the stack at 5000 K, held it at 3200 K for 4.5 ps, cooled it to 1400 K in 9 ps and then to 100 K, and relaxed it. r²SCAN at 500 eV (PAW, Γ point, dipole correction) then relaxed it for up to 12 steps, towards 0.12 eV/Å. Atoms tagged 0 stayed where the potentials put them, and those tagged 2 moved as one body. The undoped stacks' and crystalline oxides' values were calculated beforehand in the DFT code, with the same PAW files. A threshold shift is the vacuum step of a blank, which is the same stack with a layer of HfO₂, less this stack's. The blank's layer has as many cations as this one. What HSE06 adds to the blank is taken from a blank with eight. No cell was tested for whether bonds still join the silica to the hafnia.", "check_against_measurements": "At this dose the method failed its check. With La, Al and Y, mean shifts from the blank were 0.37 V off, where predicting no shift gives 0.29, though the three came out in the measured order. From the stack with no layer, which wasn't the check's zero, they were 0.20 V off. The measured values were interpolated or scaled from other doses, and the other elements and quantities are unchecked at this one. No measured shift was compared for Nb. Measured with Sc alone, in other stacks: −0.05 V for a whole film of its oxide, with fixed charge taken out (Adachi et al., ECS Transactions 11(4), 157, 2007).", "limits": "There is no silicon channel, gate metal or fixed charge, and the layer was put at the interface by hand. The potentials have no explicit long-range electrostatics. PET-MAD's energies favour large dipoles more than r²SCAN's do, so it probably exaggerates differences between layers. The slab's free faces can set its gap. The melt's height is fixed by an assumed volume for each oxide, which the added thickness mostly repeats.", "note": "This is one small glass. Its step scatters from glass to glass by 0.6 to 1.2 V, depending on the layer, so only the mean of many is a prediction. A state's shares are as the DFT code divides it among the atoms, and another division would give other shares.", "zero_of_the_shifts": "The blank only adds HfO₂ to HfO₂, which should shift nothing, yet its vacuum step lies 0.41 ± 0.05 V from that of the stack with no layer, for an unknown cause. So the zero of these shifts is unsure by about that much, and those from the blank were mostly more negative than the measured ones. This layer's mean shift is negative from the blank and positive from the stack with no layer, so the calculation doesn't show which way it moves a threshold.", "threshold_shift_of_all_cells_V": {"mean": -0.199, "standard_error": 0.065, "cells": 128, "mean_from_the_stack_with_no_layer": 0.211}, "r2SCAN": {"vacuum_step_hafnia_less_silica_eV": -1.635, "slab_gap_eV": 3.196, "highest_filled_state_shares": {"O": 0.95, "Si": 0.0, "Hf": 0.04, "Sc": 0.0, "Nb": 0.0}, "lowest_empty_state_shares": {"O": 0.31, "Si": 0.0, "Hf": 0.05, "Sc": 0.03, "Nb": 0.6}, "threshold_shift_V": 0.493, "largest_force_left_eV_per_angstrom": 0.115, "dopants": {"Nb": {"effective_coordination_number": 4.61, "oxygen_bond_angstrom": 1.91, "share_of_its_oxygens_on_Si": 0.12, "share_of_its_oxygens_on_Hf": 0.46}, "Sc": {"effective_coordination_number": 5.06, "oxygen_bond_angstrom": 2.074, "share_of_its_oxygens_on_Si": 0.12, "share_of_its_oxygens_on_Hf": 0.56}}, "Si_O_Si_bridges": 45, "oxygens_on_one_Si": 6, "O_O_bonds": 0}, "structure_from_the_learned_potentials": {"cell_angstrom": [10.5, 10.5, 31.0], "elements": "O O O O O O Si O Si Si Si O O O O O Si Si Si O O O O O O Si Si Si O O O Si O O O O Si O O O O Si O O O O Si Si O O Si Si O O Si O O O O O Si Si Si Si O O O Si O O O Si O O Hf O O Hf O Hf O O O Hf O Hf O O O O Hf O Hf Hf Hf Hf O O O O O O Hf O O O Hf O Hf O O O O Hf O O Hf Hf O O O Hf O O Hf O Hf O O O Hf Hf O O O Hf Hf O O O O Hf O O O O Sc O Nb Sc Nb Sc O O Sc O O O O Nb O O O O O Sc O Nb Nb O O Nb O Sc O O O O O O", "tags": "101110011011010001010010011000100001011110010000100011110011111001010101211122122221221112212111211211222111121122221212211221122111221221112221111111111111111111111111111111111111", "positions_angstrom": [[7.494, 2.442, 10.138], [5.072, 6.774, 6.695], [5.853, 5.834, 9.943], [7.977, 4.286, 11.832], [1.46, 8.105, 12.039], [7.881, 7.636, 6.358], [1.552, 8.604, 6.7], [6.091, 8.162, 11.163], [4.277, 5.594, 9.954], [4.148, 9.952, 6.533], [8.386, 0.009, 11.794], [3.533, 6.844, 10.716], [2.979, 3.093, 6.602], [3.633, 0.745, 10.622], [3.766, 5.393, 8.425], [9.77, 1.144, 8.79], [4.413, 2.364, 6.834], [4.024, 9.943, 14.306], [8.202, 1.289, 9.193], [3.996, 4.268, 10.84], [1.189, 4.68, 8.184], [5.832, 3.13, 6.526], [1.908, 5.348, 12.048], [2.469, 7.542, 7.565], [9.342, 5.638, 5.637], [1.989, 6.78, 11.241], [2.917, 1.102, 12.057], [9.357, 4.074, 6.083], [6.7, 7.83, 8.549], [0.802, 9.751, 7.564], [1.111, 6.742, 9.906], [0.252, 5.694, 9.045], [4.373, 0.968, 5.985], [9.897, 6.681, 8.045], [2.63, 5.498, 6.102], [8.178, 6.722, 10.546], [3.447, 0.871, 8.987], [8.659, 1.571, 12.211], [0.685, 9.747, 10.054], [10.105, 1.212, 17.871], [9.467, 6.077, 12.75], [7.42, 2.819, 6.806], [1.883, 1.278, 8.804], [2.481, 2.666, 12.16], [0.444, 3.66, 5.996], [4.423, 2.023, 8.422], [1.805, 4.212, 6.727], [0.62, 0.262, 8.803], [9.69, 9.6, 12.172], [3.784, 10.035, 8.125], [9.432, 7.019, 6.504], [6.34, 7.835, 6.972], [7.104, 10.022, 12.638], [9.911, 4.893, 10.182], [6.728, 7.19, 10.042], [8.995, 4.136, 17.178], [8.34, 2.939, 5.397], [7.462, 1.465, 7.739], [7.093, 7.606, 13.636], [4.8, 8.858, 13.375], [3.047, 4.174, 12.146], [8.929, 5.51, 11.345], [6.269, 8.623, 12.715], [3.541, 6.37, 7.15], [8.438, 3.956, 7.482], [8.042, 10.467, 10.178], [2.795, 9.296, 5.828], [7.587, 2.734, 11.766], [5.598, 9.187, 6.408], [1.57, 0.232, 12.267], [0.24, 7.899, 5.961], [0.722, 9.516, 11.639], [7.858, 3.081, 23.584], [8.242, 4.372, 19.734], [10.277, 8.386, 20.311], [6.461, 1.27, 21.785], [7.857, 10.082, 23.585], [4.019, 1.328, 24.082], [0.398, 3.114, 19.639], [1.353, 6.577, 25.177], [7.901, 1.33, 25.542], [10.385, 6.579, 23.783], [10.384, 3.078, 23.785], [7.559, 3.101, 21.385], [2.648, 4.827, 25.553], [1.354, 3.077, 25.177], [7.687, 10.104, 17.013], [3.843, 0.773, 13.356], [9.026, 1.328, 21.875], [7.901, 4.829, 25.54], [6.608, 3.076, 25.171], [3.845, 8.25, 21.91], [9.271, 4.828, 24.069], [2.332, 3.048, 21.478], [2.43, 6.624, 21.529], [7.617, 6.49, 21.393], [0.207, 1.327, 25.597], [5.11, 1.517, 18.153], [10.002, 6.897, 15.636], [5.461, 1.326, 25.603], [1.169, 1.408, 21.577], [7.495, 6.662, 16.76], [1.354, 10.076, 25.177], [0.207, 4.828, 25.599], [2.607, 6.58, 23.596], [8.926, 9.956, 19.856], [2.289, 10.129, 21.48], [8.159, 1.949, 19.564], [7.621, 10.124, 21.435], [10.384, 10.077, 23.786], [9.03, 6.713, 19.835], [3.368, 2.475, 19.834], [5.132, 10.077, 23.79], [6.608, 6.576, 25.17], [2.648, 1.33, 25.554], [5.46, 8.326, 25.602], [9.309, 6.359, 17.431], [9.271, 1.328, 24.07], [1.259, 8.375, 21.804], [2.606, 3.082, 23.594], [7.858, 6.581, 23.584], [10.246, 4.992, 20.229], [2.071, 6.662, 14.553], [2.649, 8.329, 25.551], [4.02, 8.327, 24.08], [8.997, 8.339, 21.914], [7.448, 3.276, 18.168], [5.461, 4.827, 25.602], [7.9, 8.328, 25.539], [3.727, 4.819, 21.819], [4.988, 1.24, 20.352], [10.124, 1.226, 20.091], [0.206, 8.326, 25.599], [5.132, 3.077, 23.79], [3.639, 6.858, 19.842], [6.608, 10.076, 25.172], [9.272, 8.327, 24.069], [6.469, 4.896, 21.752], [3.715, 1.316, 21.996], [3.738, 9.972, 20.074], [5.132, 6.576, 23.788], [4.019, 4.827, 24.081], [2.606, 10.083, 23.595], [9.881, 8.288, 18.105], [5.858, 4.522, 18.087], [9.072, 4.884, 21.954], [0.43, 3.321, 17.493], [1.652, 4.342, 15.982], [1.231, 8.169, 15.441], [8.331, 6.365, 14.332], [3.773, 2.938, 17.804], [5.758, 6.498, 17.608], [6.15, 6.651, 19.786], [2.536, 9.343, 14.716], [2.352, 6.318, 18.297], [3.921, 6.163, 16.57], [1.076, 6.733, 19.972], [3.853, 4.465, 13.557], [6.396, 2.619, 12.93], [3.047, 5.183, 15.226], [6.868, 4.853, 14.658], [1.853, 7.9, 17.079], [2.216, 2.207, 17.362], [5.132, 8.405, 18.182], [4.83, 10.286, 15.652], [5.702, 10.182, 17.374], [1.25, 4.792, 21.583], [6.022, 3.292, 14.74], [5.048, 8.398, 20.219], [6.182, 10.064, 19.844], [6.471, 8.32, 21.578], [9.462, 10.006, 17.351], [4.362, 3.48, 15.906], [5.063, 4.898, 20.226], [5.912, 3.067, 20.145], [3.279, 4.575, 18.624], [6.933, 2.503, 16.097], [10.378, 9.628, 15.764], [0.483, 5.295, 18.157], [0.912, 10.075, 19.909]]}, "structure_after_r2SCAN": {"cell_angstrom": [10.5, 10.5, 31.0], "elements": "O O O O O O Si O Si Si Si O O O O O Si Si Si O O O O O O Si Si Si O O O Si O O O O Si O O O O Si O O O O Si Si O O Si Si O O Si O O O O O Si Si Si Si O O O Si O O O Si O O Hf O O Hf O Hf O O O Hf O Hf O O O O Hf O Hf Hf Hf Hf O O O O O O Hf O O O Hf O Hf O O O O Hf O O Hf Hf O O O Hf O O Hf O Hf O O O Hf Hf O O O Hf Hf O O O O Hf O O O O Sc O Nb Sc Nb Sc O O Sc O O O O Nb O O O O O Sc O Nb Nb O O Nb O Sc O O O O O O", "tags": "101110011011010001010010011000100001011110010000100011110011111001010101211122122221221112212111211211222111121122221212211221122111221221112221111111111111111111111111111111111111", "positions_angstrom": [[7.557, 2.483, 10.099], [5.072, 6.774, 6.695], [5.873, 5.817, 9.96], [8.097, 4.27, 11.853], [1.49, 8.076, 12.045], [7.881, 7.636, 6.358], [1.552, 8.604, 6.7], [6.187, 8.18, 11.117], [4.298, 5.576, 9.933], [4.148, 9.952, 6.533], [8.461, 0.006, 11.772], [3.552, 6.803, 10.728], [2.979, 3.093, 6.602], [3.659, 0.706, 10.596], [3.766, 5.393, 8.425], [9.77, 1.144, 8.79], [4.413, 2.364, 6.834], [4.216, 10.015, 14.182], [8.202, 1.289, 9.193], [3.97, 4.186, 10.681], [1.189, 4.68, 8.184], [5.832, 3.13, 6.526], [1.925, 5.277, 11.991], [2.469, 7.542, 7.565], [9.342, 5.638, 5.637], [2.003, 6.74, 11.242], [2.95, 1.084, 12.016], [9.357, 4.074, 6.083], [6.7, 7.83, 8.549], [0.802, 9.751, 7.564], [1.105, 6.736, 9.918], [0.252, 5.694, 9.045], [4.373, 0.968, 5.985], [9.897, 6.681, 8.045], [2.63, 5.498, 6.102], [8.219, 6.677, 10.498], [3.447, 0.871, 8.987], [8.798, 1.569, 12.134], [0.72, 9.739, 10.045], [10.478, 1.213, 17.516], [9.616, 6.108, 12.649], [7.42, 2.819, 6.806], [1.883, 1.278, 8.804], [2.454, 2.628, 12.087], [0.444, 3.66, 5.996], [4.423, 2.023, 8.422], [1.805, 4.212, 6.727], [0.62, 0.262, 8.803], [9.74, 9.572, 12.144], [3.784, 10.035, 8.125], [9.432, 7.019, 6.504], [6.34, 7.835, 6.972], [7.21, 10.023, 12.653], [9.936, 4.838, 10.141], [6.768, 7.162, 10.02], [9.368, 4.112, 16.841], [8.34, 2.939, 5.397], [7.462, 1.465, 7.739], [7.185, 7.562, 13.559], [4.918, 8.866, 13.285], [3.066, 4.106, 12.007], [9.004, 5.5, 11.306], [6.388, 8.616, 12.665], [3.541, 6.37, 7.15], [8.438, 3.956, 7.482], [8.036, 10.473, 10.176], [2.795, 9.296, 5.828], [7.713, 2.73, 11.709], [5.598, 9.187, 6.408], [1.632, 0.187, 12.269], [0.24, 7.899, 5.961], [0.773, 9.492, 11.623], [8.386, 3.052, 23.205], [8.7, 4.368, 19.392], [10.79, 8.368, 19.93], [6.959, 1.237, 21.439], [8.386, 10.054, 23.206], [4.548, 1.299, 23.703], [0.84, 3.093, 19.27], [1.882, 6.548, 24.798], [8.43, 1.301, 25.163], [10.914, 6.55, 23.404], [10.914, 3.05, 23.406], [8.043, 3.083, 21.035], [3.177, 4.798, 25.174], [1.883, 3.048, 24.798], [8.047, 10.059, 16.687], [3.968, 0.83, 13.246], [9.534, 1.292, 21.508], [8.43, 4.8, 25.161], [7.137, 3.047, 24.792], [4.387, 8.18, 21.528], [9.8, 4.799, 23.69], [2.82, 3.035, 21.142], [2.937, 6.587, 21.155], [8.117, 6.467, 21.024], [0.736, 1.298, 25.218], [5.541, 1.505, 17.855], [10.376, 6.837, 15.379], [5.99, 1.297, 25.224], [1.655, 1.401, 21.217], [7.918, 6.646, 16.42], [1.883, 10.047, 24.798], [0.736, 4.8, 25.22], [3.136, 6.552, 23.217], [9.414, 9.946, 19.448], [2.777, 10.14, 21.099], [8.608, 1.93, 19.257], [8.131, 10.112, 21.057], [10.912, 10.048, 23.407], [9.524, 6.684, 19.481], [3.802, 2.371, 19.503], [5.661, 10.048, 23.411], [7.137, 6.547, 24.792], [3.177, 1.302, 25.175], [5.99, 8.297, 25.223], [9.71, 6.325, 17.186], [9.8, 1.299, 23.691], [1.799, 8.364, 21.406], [3.135, 3.053, 23.215], [8.387, 6.552, 23.205], [10.735, 4.95, 19.882], [2.478, 6.685, 14.299], [3.178, 8.301, 25.172], [4.549, 8.298, 23.701], [9.527, 8.336, 21.53], [7.837, 3.245, 17.863], [5.99, 4.798, 25.223], [8.429, 8.3, 25.16], [4.223, 4.78, 21.451], [5.487, 1.212, 20.012], [10.61, 1.22, 19.723], [0.736, 8.297, 25.22], [5.661, 3.048, 23.411], [4.153, 6.772, 19.467], [7.137, 10.047, 24.793], [9.8, 8.298, 23.69], [6.956, 4.893, 21.397], [4.213, 1.285, 21.638], [4.234, 9.939, 19.715], [5.661, 6.547, 23.409], [4.548, 4.798, 23.702], [3.135, 10.054, 23.216], [10.292, 8.263, 17.775], [6.286, 4.543, 17.785], [9.566, 4.848, 21.591], [0.777, 3.292, 17.107], [1.982, 4.304, 15.658], [1.526, 8.12, 15.198], [8.501, 6.382, 14.262], [4.092, 2.831, 17.525], [6.155, 6.48, 17.238], [6.666, 6.652, 19.431], [2.76, 9.411, 14.605], [2.788, 6.254, 17.961], [4.298, 6.107, 16.311], [1.558, 6.688, 19.63], [4.036, 4.407, 13.297], [6.503, 2.543, 12.804], [3.378, 5.172, 14.947], [7.055, 4.824, 14.51], [2.201, 7.834, 16.816], [2.551, 2.112, 17.038], [5.576, 8.366, 17.841], [5.099, 10.41, 15.454], [6.093, 10.173, 17.096], [1.742, 4.763, 21.235], [6.308, 3.214, 14.61], [5.555, 8.361, 19.871], [6.673, 10.037, 19.478], [6.995, 8.309, 21.217], [9.809, 9.993, 17.062], [4.662, 3.44, 15.659], [5.562, 4.904, 19.872], [6.378, 3.051, 19.803], [3.625, 4.472, 18.321], [7.321, 2.424, 15.894], [10.656, 9.575, 15.464], [0.886, 5.257, 17.82], [1.399, 10.076, 19.53]]}, "run_times": ["melt and quench of 2 cells with the learned potential PET-MAD, 64 runs (180 atoms): 2,268 to 5,567 s each on 4 vCPUs (AMD EPYC, Intel Xeon).", "r²SCAN relaxation, 128 runs (180 atoms): 93 to 1,139 s each on 16 vCPUs (AMD EPYC, Intel Xeon).", "HSE06 single point, 4 runs (180 atoms): 490 to 1,133 s each on 16 vCPUs (AMD EPYC, Intel Xeon)."]}